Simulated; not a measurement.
{"property": "core-level binding energies and their shifts (XPS)", "surface": "bare Ru(0001)", "species": "Si(OEt)4 (tetraethoxysilane), adsorbed whole. 3 of its O are each bonded to 1 Ru of the surface.", "structure_from": "r²SCAN+rVV10 in our DFT code relaxed it, after a search with a learned potential. It's the lowest structure found in which the adsorbate stays whole, and its reactions, which may lead lower, weren't searched for. In that functional it lies at -2.06 eV from the clean slab and the free adsorbate.", "series": ["Core levels after adsorption of the compounds SiX4 on bare Ru(0001), changing the ligands", "Core levels after adsorption of Si(OEt)4 on the close-packed faces of bare metals, changing the metal", "Core levels after adsorption of Si(OEt)4 on the metals, nitrides and oxides that meet in selective deposition, changing the surface", "Core levels after adsorption of Si(OEt)4 on Ru(0001), changing how the surface is ended"], "slab": "The slab was cut from the bulk crystal, with 4 atomic layers. The lowest 2 are held at the bulk's places. Here its cell has 64 Ru, Si, 8 C, 4 O and 20 H in all, on 1.01 nm², which makes 0.99 of the added species per nm².", "definition": "A binding energy is the energy that takes one electron out of that atom's core shell, with the other electrons relaxed and the nuclei held, as in the main line of an X-ray photoelectron spectrum (XPS). It counts from the Fermi level. For a shift from a gas, the clean face's work function is added. A shift is this line less the other, so that a positive one is a higher binding energy. Its initial-state part is the change in the depth of the shell's Kohn–Sham level without a hole, and its final-state part is the rest, which is negative where the hole is better screened. Satellites, multiplets and vibrations are left out.", "method": "Plane-wave PAW DFT in VASP 6.6.1, in r²SCAN, RPBE and PBEsol, all on that one structure, with a cutoff of 450 eV, real-space projectors, Gaussian smearing of 0.15 eV, a shifted 3×3 mesh, and the Coulomb kernel cut off across the vacuum. The PAW files are Ru, Si_GW, C, O and H. Each energy is the difference of two self-consistent total energies, with and without the hole (ΔSCF). The hole is spherical and has no spin, and the rest of the core is frozen. The runs have no spin. The electron goes to the Fermi level. Our own classical correction, for a charge and its mirror image with the calculated dipole, takes out the repulsion of the hole's periodic images. Charges are Bader's, from critic2, and count the hole's own. They're only a rough guide to a shift, since a hole makes its atom's basin swell, and the border between two atoms of one element moves easily. So a species' gain of Bader electrons overstates what the hole draws from the slab, most of all where its atom is bonded to the surface. A bond here is a distance within about 0.4 Å of the sum of two covalent radii.", "scale": "The calculation gives only differences, so each functional is made to match one measured line of each element, which no shift depends on: Si 2p3/2 at 107.1 eV in SiH4 gas (our estimate from the 107.3 eV that Ozaki et al., 2016 give for Si 2p, which we take for the doublet's centre); O 1s at 539.9 eV in H2O gas (as given by Ozaki et al., 2016); C 1s at 290.84 eV in CH4 gas (as given by Wang and Chong, 2025); Ru 3d5/2 at 280 eV from the Fermi level in ruthenium (as given by the X-Ray Data Booklet).", "known_errors": "Our lab check was on faces of metals, clean and with atoms or small molecules. r²SCAN missed 19 measured shifts of the substrate's own top atoms by 0.07 eV on average, or 20% of their mean size (RPBE by 0.06 eV and PBEsol by 0.06 eV), and by 0.1 at most, and had the right sign in 15 of the 15 of 0.2 eV or more. It missed 34 binding energies by 0.20 eV on average, or 0.05% (RPBE by 0.26 eV and PBEsol by 0.27 eV), and by 0.7 at most. In a change of those from one species or surface to another it missed by 0.29 eV, or 23% of the changes' mean size. That met our own marks. It had no case like this one, with such a species on this sort of substrate, so these values' errors may be larger. On the molecules by which we chose the PAW files, r²SCAN's shifts differed on average from those of all-electron PySCF, whose whole core relaxes, by 0.18 eV for Si (7%; 6 molecules; 0.11 eV in the final-state part alone), 0.03 eV for O (2%; 8 molecules; 0.05 eV in the final-state part alone), 0.05 eV for C (1%; 10 molecules; 0.03 eV in the final-state part alone) and 0.34 eV for Ru (5%; 3 molecules; 0.07 eV in the final-state part alone). In tests on Al, Cu or Ru, a line moved by 0.02 eV on average and 0.07 at most with the holes twice as far apart, at the same coverage (6 holes, in PBEsol); by 0.01 eV on average and 0.02 at most with a finer k-mesh (6 holes, in PBEsol); by 0.04 eV on average and 0.14 at most with a cutoff of 600 eV and exact projectors (6 holes, in r²SCAN). At the top of a tall species the holes' distance moved one by 0.11 eV. No thicker slab of a metal was tested. No shift of a surface species from a free molecule was checked against measurements, and such a one also has the error of the face's vacuum level. The lines are for this coverage, and include the field of the species in the other cells. In three PBEsol tests outside metals, a quarter of the coverage moved a line by 0.14 to 0.37 eV, or 14 to 27% of the species' change to the vacuum level. A line also depends on its structure: bonds 0.02 Å shorter moved one molecule's Hf 4f by 0.22 eV.", "substrate": {"about": "Its own lines are of a hole in a supercell of 96 atoms of the bulk crystal, at the slab's calculated lattice. The scales' crystals have lattices of their own, so even a pure metal's line can differ a little from the one that sets its scale.", "binding_energy_eV": {"Ru 3d5/2": {"r²SCAN": 279.99, "RPBE": 280.0, "PBEsol": 279.99}}, "clean_face's_work_function_eV": {"r²SCAN": 5.05, "RPBE": 4.87, "PBEsol": 5.17}, "work_function_with_the_species_in_r²SCAN_eV": 2.73}, "lines": [{"line": "Si 2p3/2", "atom": "Si1", "which_is": "Si in Si(OEt)4, bonded to 4 O", "atoms_like_it_with_itself": 1, "bond_lengths_ang": {"O": [1.63, 1.63, 1.64, 1.64]}, "height_over_the_clean_face's_outermost_heavy_atom_ang": 2.9, "doubt": "With a hole in every cell the work function is under 2 eV, so the species probably draws too many electrons. In one such test, putting the holes twice as far apart cut those by 30%, and the line by 0.11 eV.", "binding_energy_eV": {"r²SCAN": 103.53, "RPBE": 103.32, "PBEsol": 103.19}, "shifts": [{"from": "free Si(OEt)4's Si bonded to 4 O", "eV": {"r²SCAN": 1.08, "RPBE": 0.88, "PBEsol": 1.01}, "initial-state_part_in_r²SCAN_eV": 3.0, "final-state_part_in_r²SCAN_eV": -1.92}], "in_r²SCAN": {"bader_charge_without_and_with_the_hole_e": [3.19, 3.33], "species'_gain_of_bader_electrons_with_the_hole": 0.52, "correction_for_the_hole's_images_already_included_eV": -0.05}}, {"line": "O 1s", "atom": "O2", "which_is": "O in Si(OEt)4, bonded to C and Si, and to Ru of the surface", "atoms_like_it_with_itself": 3, "bond_lengths_ang": {"C": [1.46], "Si": [1.64], "surface Ru": [2.32]}, "height_over_the_clean_face's_outermost_heavy_atom_ang": 2.3, "doubt": "With a hole in every cell the work function is under 2 eV, so the species probably draws too many electrons. In one such test, putting the holes twice as far apart cut those by 30%, and the line by 0.11 eV.", "binding_energy_eV": {"r²SCAN": 533.19, "RPBE": 533.06, "PBEsol": 533.13}, "shifts": [{"from": "free Si(OEt)4's O bonded to C and Si", "eV": {"r²SCAN": 0.68, "RPBE": 0.49, "PBEsol": 0.65}, "initial-state_part_in_r²SCAN_eV": 3.09, "final-state_part_in_r²SCAN_eV": -2.41}], "in_r²SCAN": {"bader_charge_without_and_with_the_hole_e": [-1.38, -0.83], "species'_gain_of_bader_electrons_with_the_hole": 0.44, "range_of_the_like_atoms'_initial-state_shifts_from_this_one_eV": [-0.07, 0.01], "correction_for_the_hole's_images_already_included_eV": -0.03}}, {"line": "C 1s", "atom": "C3", "which_is": "C in Si(OEt)4, bonded to 2 H, O and C", "atoms_like_it_with_itself": 4, "bond_lengths_ang": {"H": [1.09, 1.1], "O": [1.46], "C": [1.5]}, "height_over_the_clean_face's_outermost_heavy_atom_ang": 3.1, "doubt": "With a hole in every cell the work function is under 2 eV, so the species probably draws too many electrons. In one such test, putting the holes twice as far apart cut those by 30%, and the line by 0.11 eV.", "binding_energy_eV": {"r²SCAN": 286.87, "RPBE": 286.73, "PBEsol": 286.66}, "shifts": [{"from": "free Si(OEt)4's C bonded to 2 H, O and C", "eV": {"r²SCAN": -0.08, "RPBE": -0.29, "PBEsol": -0.16}, "initial-state_part_in_r²SCAN_eV": 2.27, "final-state_part_in_r²SCAN_eV": -2.35}], "in_r²SCAN": {"bader_charge_without_and_with_the_hole_e": [0.4, -0.62], "species'_gain_of_bader_electrons_with_the_hole": 0.52, "range_of_the_like_atoms'_initial-state_shifts_from_this_one_eV": [-0.09, 0.38], "correction_for_the_hole's_images_already_included_eV": -0.04}}, {"line": "O 1s", "atom": "O4", "which_is": "O in Si(OEt)4, bonded to C and Si", "atoms_like_it_with_itself": 1, "bond_lengths_ang": {"C": [1.43], "Si": [1.63]}, "height_over_the_clean_face's_outermost_heavy_atom_ang": 4.5, "doubt": "With a hole in every cell the work function is under 2 eV, so the species probably draws too many electrons. In one such test, putting the holes twice as far apart cut those by 30%, and the line by 0.11 eV. The hole draws much of an electron from the slab, although it lies over 4 Å above the surface. That state may be weak in a spectrum, whose main line would then lie higher.", "binding_energy_eV": {"r²SCAN": 533.74, "RPBE": 533.6, "PBEsol": 533.6}, "shifts": [{"from": "free Si(OEt)4's O bonded to C and Si", "eV": {"r²SCAN": 1.23, "RPBE": 1.03, "PBEsol": 1.11}, "initial-state_part_in_r²SCAN_eV": 2.67, "final-state_part_in_r²SCAN_eV": -1.44}], "in_r²SCAN": {"bader_charge_without_and_with_the_hole_e": [-1.39, -0.81], "species'_gain_of_bader_electrons_with_the_hole": 0.54, "correction_for_the_hole's_images_already_included_eV": -0.14}}, {"line": "C 1s", "atom": "C5", "which_is": "C in Si(OEt)4, bonded to 3 H and C", "atoms_like_it_with_itself": 3, "bond_lengths_ang": {"H": [1.09, 1.09, 1.1], "C": [1.5]}, "height_over_the_clean_face's_outermost_heavy_atom_ang": 3.5, "doubt": "With a hole in every cell the work function is under 2 eV, so the species probably draws too many electrons. In one such test, putting the holes twice as far apart cut those by 30%, and the line by 0.11 eV.", "binding_energy_eV": {"r²SCAN": 285.34, "RPBE": 285.29, "PBEsol": 285.17}, "shifts": [{"from": "free Si(OEt)4's C bonded to 3 H and C", "eV": {"r²SCAN": -0.05, "RPBE": -0.22, "PBEsol": -0.1}, "initial-state_part_in_r²SCAN_eV": 2.05, "final-state_part_in_r²SCAN_eV": -2.1}], "in_r²SCAN": {"bader_charge_without_and_with_the_hole_e": [0.01, -1.12], "species'_gain_of_bader_electrons_with_the_hole": 0.44, "range_of_the_like_atoms'_initial-state_shifts_from_this_one_eV": [-0.11, 0.01], "correction_for_the_hole's_images_already_included_eV": -0.06}}, {"line": "C 1s", "atom": "C6", "which_is": "C in Si(OEt)4, bonded to 3 H and C", "atoms_like_it_with_itself": 1, "bond_lengths_ang": {"H": [1.09, 1.09, 1.09], "C": [1.51]}, "height_over_the_clean_face's_outermost_heavy_atom_ang": 6.5, "doubt": "The hole draws much of an electron from the slab, although it lies over 4 Å above the surface. That state may be weak in a spectrum, whose main line would then lie higher.", "binding_energy_eV": {"r²SCAN": 286.8, "RPBE": 286.56, "PBEsol": 286.6}, "shifts": [{"from": "free Si(OEt)4's C bonded to 3 H and C", "eV": {"r²SCAN": 1.42, "RPBE": 1.05, "PBEsol": 1.34}, "initial-state_part_in_r²SCAN_eV": 2.51, "final-state_part_in_r²SCAN_eV": -1.09}], "in_r²SCAN": {"bader_charge_without_and_with_the_hole_e": [0.1, -1.2], "species'_gain_of_bader_electrons_with_the_hole": 0.78, "correction_for_the_hole's_images_already_included_eV": -0.02}}, {"line": "Ru 3d5/2", "atom": "Ru7", "which_is": "surface Ru bonded to 9 Ru, and to O of the species", "atoms_like_it_with_itself": 3, "bond_lengths_ang": {"Ru": "2.59 to 2.77", "species O": [2.32]}, "height_over_the_clean_face's_outermost_heavy_atom_ang": 0.0, "binding_energy_eV": {"r²SCAN": 279.76, "RPBE": 279.75, "PBEsol": 279.79}, "shifts": [{"from": "the substrate's own line", "eV": {"r²SCAN": -0.24, "RPBE": -0.24, "PBEsol": -0.2}, "initial-state_part_in_r²SCAN_eV": -0.18, "final-state_part_in_r²SCAN_eV": -0.06}], "in_r²SCAN": {"bader_charge_without_and_with_the_hole_e": [0.06, -0.21], "correction_for_the_hole's_images_already_included_eV": 0.0}}], "agreement_of_the_functionals": {"shifts_whose_sign_they_agree_on": 5, "shifts_whose_sign_they_disagree_on": 0, "other_shifts_within_0.1_eV_of_zero_in_one_or_more": 2, "their_mean_span": "0.19 eV, or 29% of the shifts' mean size"}, "clean_face's_top_atoms'_binding_energies_in_r²SCAN_eV": ["Ru bonded to 9 Ru, 0.0 Å deep: 279.65", "Ru bonded to 12 Ru, 2.0 Å deep: 280.16"], "structure": {"about": "In Å, with z along the outward normal. The atoms with lines are numbered, and the rest of the species and the slab's nearest atoms follow.", "cell_ang": [[10.788, 0.0, 0.0], [-5.394, 9.343, 0.0], [0.0, 0.0, 24.0]], "atoms": ["Si1 0.00 0.00 0.00", "O2 -1.30 -0.85 -0.52", "C3 2.58 -0.82 0.23", "O4 -0.01 0.11 1.62", "C5 -2.82 -2.38 0.60", "C6 0.92 -0.83 3.64", "Ru7 -1.35 -0.83 -2.83", "C -2.54 -0.95 0.23", "H -2.03 -2.81 1.23", "H -2.90 -3.00 -0.31", "H -3.77 -2.44 1.12", "H -2.47 -0.30 1.11", "H -3.33 -0.55 -0.42", "C -0.08 -1.00 2.52", "H 0.82 -1.64 4.36", "H 1.94 -0.84 3.25", "H 0.75 0.12 4.15", "H 0.09 -1.94 1.98", "H -1.10 -1.04 2.92", "C 2.89 -2.23 0.66", "O 1.33 -0.80 -0.52", "H 2.14 -2.63 1.35", "H 2.95 -2.89 -0.21", "H 3.87 -2.25 1.16", "H 2.50 -0.13 1.07", "H 3.35 -0.44 -0.45", "C 0.93 3.41 0.71", "C -0.33 2.72 0.27", "O -0.01 1.54 -0.53", "H 1.53 3.70 -0.16", "H 0.68 4.32 1.26", "H 1.53 2.76 1.35", "H -0.94 2.40 1.12", "H -0.94 3.36 -0.38", "Ru 1.40 -0.83 -2.83", "Ru 0.03 1.57 -2.83", "Ru -6.70 -0.80 -2.88", "Ru -4.04 -0.80 -2.88", "Ru -2.66 -0.03 -4.92", "Ru -1.32 -2.37 -4.92", "Ru -1.33 3.88 -2.88", "Ru -2.68 -3.16 -2.88", "Ru 0.03 -0.03 -4.90", "Ru -2.66 6.18 -2.88", "Ru 0.03 -3.19 -2.88", "Ru -4.01 -5.46 -2.88", "Ru -2.70 1.55 -2.88", "Ru -2.64 -7.79 -2.88", "Ru 0.02 6.20 -2.87"]}, "run_times": ["the ground state of a slab in VASP, in PBEsol and then RPBE and then r²SCAN (97 atoms): 1,546 s on 16 vCPUs (AMD EPYC).", "a core hole of a slab in VASP, in PBEsol and then RPBE and then r²SCAN, 7 runs (97 atoms): 1,182 to 3,573 s each on 16 vCPUs (AMD EPYC, Intel Xeon)."]}